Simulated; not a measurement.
{"formula": "SrNiC2", "space_group": "Amm2", "property": "phonon spectrum", "method": {"name": "harmonic phonons by finite displacements in r²SCAN", "program": "The DFT code for the forces and phonopy 4.13 for the dynamical matrices, with our own scripts for the force constants, their interpolation and the sums", "known_error": "In our tests of r²SCAN on insulators without moments, the highest optical frequency at Γ, without any longitudinal shift, was typically 1.3% from the measured one (91 crystals) and the entropy at 298 K 1.2% (62), with nine in ten within about 6 and 4%, but one soft polar mode was 30% too low. Those tests had phonopy's usual interpolation, and not this one, which hasn't been tested against measurement. It's least sure for the softest sound waves, which it can make too stiff or too soft, and so for the displacements, above all in layers, chains or molecules."}, "notes": ["The force constants are from frozen waves at 6 distinct wavevectors, on a superlattice that is at least 7 Å across.", "On a superlattice under 10 Å across the displacements may be off by 5% or more, since it has few of the long waves on which they rest.", "The sums over the modes are given whether or not the crystal survives to each temperature, and leave out anharmonicity and thermal expansion.", "An instability between the calculated wavevectors could be missed, as could a weak one to a uniform strain.", "The Debye temperature is that of a Debye spectrum with the same mean frequency, and can lie far from the usual one, which rests on the sound waves.", "Wavevectors q are in the reciprocal axes of the conventional cell.", "The remaining notes are on the crystal's structure and ground state.", "In an intermetallic compound, boride, carbide or silicide of a transition metal, the gap in r²SCAN can be too wide as well as too narrow."], "caution": "Some of these results are doubtful; see the notes after them.", "values": {"has_imaginary_modes": false, "highest_frequency_cm-1": 1519, "optical_frequencies_at_gamma_cm-1": [163, 164, 177, 402, 450, 453, 454, 564, 1518], "frequencies_at_zone_boundary_cm-1": {"q = (1/2, 1/2, 1/2)": [108, 122, 137, 175, 182, 241, 316, 464, 466, 471, 557, 1488], "q = (0, 1/2, 1/2)": [111, 118, 157, 167, 175, 241, 269, 462, 466, 474, 560, 1493], "q = (1/2, 0, 0)": [116, 117, 121, 122, 171, 194, 416, 451, 452, 462, 565, 1512], "q = (1/2, 0, 1)": [121, 132, 142, 181, 192, 245, 311, 342, 401, 501, 541, 1513], "q = (0, 0, 1)": [127, 134, 162, 165, 195, 248, 286, 338, 401, 505, 544, 1519]}, "dispersion_cm-1": {"(ζ, 0, 0)": {"ζ = 0": [0, 0, 0, 163, 164, 177, 402, 450, 453, 454, 564, 1518], "ζ = 1/8*": [35, 36, 65, 160, 161, 180, 403, 451, 453, 454, 564, 1517], "ζ = 1/4*": [67, 68, 120, 152, 152, 187, 408, 452, 453, 456, 564, 1515], "ζ = 3/8*": [95, 96, 138, 138, 158, 192, 413, 451, 452, 460, 565, 1512], "ζ = 1/2": [116, 117, 121, 122, 171, 194, 416, 451, 452, 462, 565, 1512]}, "(0, ζ, 0)": {"ζ = 0": [0, 0, 0, 163, 164, 177, 402, 450, 453, 454, 564, 1518], "ζ = 1/4*": [60, 77, 113, 170, 173, 189, 362, 449, 460, 474, 560, 1506], "ζ = 1/2*": [106, 128, 144, 156, 203, 230, 301, 445, 448, 490, 557, 1493], "ζ = 3/4*": [126, 140, 154, 159, 221, 235, 268, 391, 424, 496, 550, 1506], "ζ = 1": [127, 134, 162, 165, 195, 248, 286, 338, 401, 505, 544, 1519]}, "(0, 0, ζ)": {"ζ = 0": [0, 0, 0, 163, 164, 177, 402, 450, 453, 454, 564, 1518], "ζ = 1/4*": [46, 59, 86, 169, 171, 174, 388, 436, 443, 461, 562, 1517], "ζ = 1/2*": [87, 102, 139, 167, 185, 197, 352, 399, 423, 479, 556, 1517], "ζ = 3/4*": [117, 126, 157, 162, 194, 234, 309, 357, 406, 497, 548, 1518], "ζ = 1": [127, 134, 162, 165, 195, 248, 286, 338, 401, 505, 544, 1519]}}, "density_of_states": {"bin_width_cm-1": 100, "percent_of_modes": [3, 39, 11, 7, 23, 9, 0, 0, 0, 0, 0, 0, 0, 0, 4, 5]}, "mean_frequency_cm-1": 390, "mean_frequency_by_element_cm-1": {"Sr": 137, "Ni": 210, "C": 606}, "debye_temperature_of_the_mean_frequency_K": 747, "widest_gap_cm-1": 923, "branch_groups": [{"branches": 6, "range_cm-1": [0, 248], "kinetic_energy_percent": {"Sr": 49, "Ni": 44}}, {"branches": 4, "range_cm-1": [269, 505], "kinetic_energy_percent": {"C": 91}}, {"branches": 1, "range_cm-1": [541, 565], "kinetic_energy_percent": {"C": 98}}, {"branches": 1, "range_cm-1": [1488, 1519], "kinetic_energy_percent": {"C": 100}}], "zero_point_energy_meV_per_atom": 72.4, "vibrational_free_energy_meV_per_atom": {"50 K": 72, "100 K": 71, "200 K": 60, "298 K": 42, "600 K": -49, "1000 K": -225}, "vibrational_entropy_J_per_K_mol_atoms": {"50 K": 1.2, "100 K": 5.5, "200 K": 14.2, "298 K": 21.2, "600 K": 35.9, "1000 K": 47.8}, "isochoric_heat_capacity_J_per_K_mol_atoms": {"50 K": 3.4, "100 K": 9.2, "200 K": 15.9, "298 K": 19.1, "600 K": 22.5, "1000 K": 23.9}, "isochoric_specific_heat_at_298_K_J_per_g_K": 0.448, "mean_on_site_force_constant_N_per_m": {"Sr": 105, "Ni": 184, "C": 380}, "rms_displacement_along_one_axis_at_298_K_Å": {"Sr": 0.074, "Ni": 0.069, "C": 0.076}, "rms_displacement_along_one_axis_at_0_K_Å": {"Sr": 0.039, "Ni": 0.04, "C": 0.057}, "rms_displacement_by_axis_at_298_K_Å": {"Sr": {"a": 0.073, "b": 0.077, "c": 0.074}, "Ni": {"a": 0.079, "b": 0.062, "c": 0.065}, "C": {"a": 0.091, "b": 0.063, "c": 0.073}}}, "structure": {"cell": {"a": 4.01, "b": 4.573, "c": 6.119}, "sites": [["Sr", "2a", 0, 0, 0], ["Ni", "2b", 0.5, 0, 0.3805], ["C", "4e", 0.5, 0.1452, 0.6871]], "relaxed_in": "r²SCAN", "starting_structure": "a calculated one from the Alexandria database"}, "ground_state": {"method": "r²SCAN", "program": "dft", "energy_above_hull_meV_per_atom": 0, "magnetic_order": "none"}, "notes_on_the_results": {"notes": ["For the interpolation, each force constant is shared among its pair's periodic images, with weights that fall as the seventh power of their distance, and the shares are then adjusted to meet Born and Huang's conditions of rotational invariance and zero stress. That leaves the modes at the superlattice's own wavevectors as they were calculated.", "With so small a gap the electrons are smeared by 0.15 eV, as a metal's are, which can put some of them across it.", "The band gap in r²SCAN is too small for Born charges, so the LO–TO splitting is left out near Γ, and the top of each band of modes may be too low. So may the highest frequency, and any gap between the bands may be too wide or not be real.", "The zone's boundary is listed only where a wave doubles the cell. The softest mode there has 73% of its kinetic energy on Sr and 23% on Ni. Sr moves furthest.", "The dispersion's lines are in the reciprocal axes of the conventional cell, and run from Γ up to the wave that doubles the primitive cell. A point with * is interpolated, which is least sure for the lowest branches, and can make a real mode imaginary, or an imaginary one real. On a superlattice under 10 Å across, a low mode with * can be off by half or more, as one was in our test of HfVGe. Without the LO–TO splitting, its longitudinal modes may be too low at ζ = 0, and any interpolated point is less sure."]}, "run_times": {"this_property": ["r²SCAN single point, 36 runs: from 16 s (4 atoms, 2,800 k-points) to 36 s (8 atoms, 1,400 k-points) on 16 vCPUs (AMD EPYC), summing to 15 min.", "phonopy, phonon spectrum and thermal properties from given force constants (4 atoms): 1 s on 4 vCPUs (AMD EPYC).", "phonopy, phonon spectrum and thermal properties from given force constants (4 atoms): 1 s on 1 vCPU (Intel Xeon).", "phonopy, phonon density of states from given force constants (4 atoms): 1 s on 1 vCPU (Intel Xeon).", "phonopy, phonon dispersion from given force constants (4 atoms): 1 s on 1 vCPU (Intel Xeon).", "Together these used 4.1 vCPU-hours."]}}